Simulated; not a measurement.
{"formula": "YSc4Zn5", "space_group": "P4/mmm", "property": "electric field gradients and quadrupole couplings", "method": {"name": "r²SCAN", "program": "dft", "known_error": "In our tests on 74 crystals, 83 quadrupole couplings of various elements lay typically 10% from the measured ones, and within 25% four times in five, though small ones can be far off."}, "notes": ["The gradients are for atoms at rest. Vzz is the tensor's principal value of largest size. A coupling is the size of eQVzz/h, for the isotope's tabulated quadrupole moment Q (Stone, IAEA, INDC(NDS)-0833, 2021). A site's number counts its element's sites in the structure's order."], "caution": "Some of these results are doubtful; see the notes after them.", "structure": {"cell": {"a": 3.378, "c": 16.885}, "sites": [["Y", "1a", 0, 0, 0], ["Sc", "2g", 0, 0, 0.2082], ["Sc", "2g", 0, 0, 0.4027], ["Zn", "1d", 0.5, 0.5, 0.5], ["Zn", "2h", 0.5, 0.5, 0.1147], ["Zn", "2h", 0.5, 0.5, 0.3048]], "relaxed_in": "r²SCAN", "starting_structure": "a calculated one from the Alexandria database"}, "values": {"sites": {"Y": {"Vzz_1e21_V_per_m2": -3.57, "asymmetry": 0.0}, "Sc1": {"Vzz_1e21_V_per_m2": 0.53, "asymmetry": 0.0, "Vzz_axis": "along c", "isotope": "45Sc", "quadrupole_coupling_size_MHz": 2.81, "highest_NQR_line_MHz": 0.602}, "Sc2": {"Vzz_1e21_V_per_m2": -0.06, "asymmetry": 0.0, "Vzz_axis": "along c", "isotope": "45Sc", "quadrupole_coupling_size_MHz": 0.301, "highest_NQR_line_MHz": 0.064}, "Zn1": {"Vzz_1e21_V_per_m2": 0.17, "asymmetry": 0.0, "isotope": "67Zn", "quadrupole_coupling_size_MHz": 0.498, "highest_NQR_line_MHz": 0.149}, "Zn2": {"Vzz_1e21_V_per_m2": -0.66, "asymmetry": 0.0, "isotope": "67Zn", "quadrupole_coupling_size_MHz": 1.95, "highest_NQR_line_MHz": 0.586}, "Zn3": {"Vzz_1e21_V_per_m2": -0.01}}}, "ground_state": {"method": "r²SCAN", "program": "dft", "energy_above_hull_meV_per_atom": 7, "magnetic_order": "none"}, "notes_on_the_results": {"notes": ["At Y, Zn1, Zn2 and Zn3, a coarser mesh of k-points may change the gradient by up to a quarter, or by 0.04 × 10²¹ V/m² where it is small.", "At Zn3 the asymmetry comes out as 0.00, and 67Zn's coupling and highest NQR line as 0.023 and 0.007 MHz. Only Vzz is given as a value, and it shows only that the gradient is near zero, since in a metal so small a one may be mostly the k-mesh's noise."]}, "run_times": {"this_property": ["r²SCAN single point with electric field gradients, 2 runs (10 atoms): 11 s (1,014 k-points) and 17 s (2,028 k-points) on 16 vCPUs (AMD EPYC)."]}}